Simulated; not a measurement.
{"formula": "EuSn3", "space_group": "Pm-3m", "property": "magnetic ground state among collinear orders", "method": {"name": "r²SCAN", "program": "dft", "known_error": "On compounds whose moments are Eu's in our tests, it told rightly whether a magnet has a net moment or is an antiferromagnet in 40 of 65, gave a net moment to 25 of the 51 antiferromagnets, and gave moments to all 6 that have no magnetic order. Its competing phases and elements may have used one too. Put on one zero, their energies agreed within 0.13 meV per atom in nine of ten, but about one magnetic run in fifty ended in another state."}, "notes": ["The moments are spins alone, and a site's is that within a sphere whose radius is about 0.4 of its atom's shortest bond.", "The values with spin–orbit coupling rest on a further run, with no atom moved and the spins started along c. All the others leave it out.", "r²SCAN puts Eu's filled 4f levels too high, which narrows the gap of a compound of divalent Eu or closes it, and its volume can be 5% too small.", "r²SCAN can choose the wrong magnetic order in a metal."], "caution": "Some of these results are doubtful; see the notes after them.", "values": {"magnetic_order": "antiferromagnetic", "kind_of_order_is_decided_in_this_method": true, "net_moment_μB_per_formula_unit": 0.0, "site_moments_μB": {"Eu": [6.83, -6.83]}, "with_spin_orbit": {"sizes_of_spin_moments_μB": {"Eu": 6.79}}, "without_it_on_the_same_k_points": {"sizes_of_spin_moments_μB": {"Eu": 6.83}}, "list_of_orders": [{"order": "the ground state's order (spins opposed in 1/3 of the Eu–Eu pairs at 4.76 Å)", "energy_meV_per_magnetic_atom": -36}, {"order": "spins opposed in 2/3 of the Eu–Eu pairs at 4.76 Å", "energy_meV_per_magnetic_atom": -25}, {"order": "spins opposed in all of the Eu–Eu pairs at 4.76 Å", "energy_meV_per_magnetic_atom": -9.4}, {"order": "parallel spins", "energy_meV_per_magnetic_atom": 0}]}, "structure": {"cell": {"a": 4.756}, "sites": [["Eu", "1a", 0, 0, 0], ["Sn", "3c", 0, 0.5, 0.5]], "relaxed_in": "r²SCAN", "starting_structure": "a calculated one from the Materials Project"}, "measured": ["The measured magnetic order is antiferromagnetic, by magnetic susceptibility, on a single crystal, at low temperature (Mori et al., Journal of the Physical Society of Japan, 2014).", "A real order can be non-collinear, or repeat over a longer distance than any of the few arrangements that are calculated."], "ground_state": {"method": "r²SCAN", "program": "dft", "energy_above_hull_meV_per_atom": 0}, "notes_on_the_results": {"notes": ["By their coarse meshes of k-points, the list's energies can be several meV off.", "Learned potentials relaxed some other structures of this formula and put them higher, and DFT didn't calculate them, so one may still be lower.", "Spins are opposed in 1/3 of the Eu–Eu pairs at 4.76 Å and in 2/3 at 6.73 Å. The spins form alternating (100) layers, 4.8 Å apart.", "This is the lowest state found from four collinear starts. The list's distances and energies, per Eu, are from rougher runs with fewer k-points, on the structure relaxed from parallel spins. With the full k-points, and relaxed only where that promised a gain, this state lies 36 meV per Eu below parallel spins. Relaxing this order promised next to no gain, so its structure is the one to which the parallel start relaxed."]}}